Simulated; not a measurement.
{"formula": "CmAt3", "space_group": "R-3", "property": "refractive index and optical absorption", "method": {"name": "r²SCAN+rVV10 by independent particles, moved to HSE06's gap, without excitons, local fields, phonons or spin–orbit coupling", "program": "dft", "known_error": "In our test on PbTe, whose gap spin–orbit coupling nearly closes, this method falsely made it a solar cell of 28% efficiency."}, "notes": ["The onsets share the error of HSE06's gap. We have no test on such magnets, and in our tests on four magnetic dioxides of actinides HSE06 missed the measured gap by 0.3 eV on average.", "The remaining notes are on the crystal's structure and ground state.", "Nearly all the compounds of At and Cm from which the hull is built are copies of like elements' compounds, so a missing competing phase is likelier than usual.", "Spin–orbit coupling, left out unless a result names it, is strong in At. In our r²SCAN tests it raised four astatides' formation energies by 0.2 eV per At atom, lowered KAtF₄'s by as much, and narrowed the astatides' gaps by up to 0.9 eV.", "The gap in r²SCAN+rVV10 is typically 20 to 30% too narrow, by our tests.", "With spin–orbit coupling a gap in r²SCAN+rVV10 is usually too narrow, so it needn't be nearer the real one than the gap without.", "r²SCAN+rVV10 can choose the wrong magnetic order, or give one to a crystal that really has none."], "caution": "Some of these results are doubtful; see the notes after them.", "values": {"refractive_index_at_long_wavelengths": 2.19, "electronic_permittivity": 4.79, "refractive_index_at_589_nm": 2.29, "refractive_index_at_589_nm_by_polarisation": {"across c": 2.3, "along c": 2.26}, "birefringence_at_long_wavelengths": 0.027, "birefringence_at_589_nm": 0.038, "abbe_number": 16, "onset_of_direct_absorption_at_1_per_μm_eV": 3.72, "onset_above_band_gap_eV": 0.46, "onset_of_direct_absorption_at_10_per_μm_eV": 3.89, "direct_absorption_at_589_nm_per_μm": 0, "efficiency_of_an_ideal_solar_cell_0.5_μm_thick_by_direct_absorption_percent": 0.5}, "structure": {"cell": {"a": 7.752, "c": 21.478}, "sites": [["Cm", "6c", 0, 0, 0.1663], ["At", "18f", 0.001, 0.3366, 0.4136]], "relaxed_in": "r²SCAN+rVV10", "starting_structure": "a guess, made by putting other elements into another crystal's structure, with its cell estimated from like compounds, by learned potentials and a fit to DFT's volumes"}, "ground_state": {"method": "r²SCAN+rVV10", "program": "dft", "energy_above_hull_meV_per_atom": 6, "magnetic_order": "antiferromagnetic"}, "notes_on_the_results": {"notes": ["Spin–orbit coupling takes much of r²SCAN+rVV10's gap, so this spectrum, which lacks it, may be far from the real one.", "Every transition is moved up by 1.21 eV, which makes the least direct gap 3.57 eV, as in HSE06. The band gap in HSE06 is 3.25 eV, and without phonons nothing is absorbed between the two.", "The transition across r²SCAN+rVV10's least direct gap, at Γ, is weak: its Kane energy 2|p|²/m is 0.02 eV, as a mean over polarisations (0.00 across c and 0.07 along c). That is summed over the 2 transitions within about 0.03 eV of the lowest. The first transition at that point whose mean Kane energy is 1 eV or more lies 1.08 eV higher.", "The polarisations' onsets lie close together: their spread, from where one reaches 1 per μm to where all do, is 0.03 eV.", "Up to 11 eV, the mean ε₂, smoothed by 0.1 eV, has peaks of 2.3 at 4.1 eV, 7.9 at 5.0 eV, 6.7 at 6.8 eV and 6.9 at 7.5 eV.", "In a magnet one shift for all transitions is crude, and those within an ion's own shell, which colour many such crystals, are missing. Local fields would lower the index and the absorption most for light polarised perpendicular to its layers. In our tests on four layered semiconductors, that index less the one within the layers was 0.2 to 0.6 too high, so a large birefringence may be half the real one, and a small one many times too small or of the wrong sign. If p, d or f levels of Cm and At form a band edge, spin–orbit coupling mixes them, which can brighten a weak or forbidden transition, though not one that parity forbids. r²SCAN+rVV10 misplaces the f levels of Cm, so the transitions from or to them are unreliable.", "Spin–orbit coupling, which is left out, narrows the band gap by an estimated 1.02 eV, and may move the onsets by as much. The Abbe number would be lower, with the edge so near to blue light. A solar cell's efficiency could be far from this one.", "The remaining notes are on the crystal's structure and ground state.", "The crystal lies 6 meV per atom above another structure of this formula, one built by analogy with a form of CeI₃, in space group Cmcm."]}, "run_times": {"this_property": ["HSE06 single point with band energies (8 atoms, 25 k-points, bands at 3 k-points, spin-polarised): 4.1 min on 16 vCPUs (Intel Xeon).", "r²SCAN+rVV10 single point with independent-particle optics, 2 runs (8 atoms, 100 k-points, spin-polarised): 76 s (1 k-point for the optics, 44 empty bands) and 6.0 min (86 empty bands, k·p interpolation between the k-points) on 16 vCPUs (Intel Xeon).", "Together these used 3.0 vCPU-hours."]}}